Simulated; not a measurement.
{"formula": "Hf2RuAu6", "space_group": "C2/m", "property": "optical response and colour of a metal", "method": {"name": "r²SCAN", "program": "dft", "known_error": "In our tests on 21 metals, its reflectance near 633 nm missed the measured one by 4 percentage points in the median, but by 19 to 28 in copper, TiN and AuAl₂, and in an earlier test by 38 in VN."}, "notes": ["The spectrum is that of independent particles, without local fields or spin–orbit coupling. The free electrons' damping isn't calculated, but taken as 0.1 eV. The transitions between bands are smeared by 0.1 eV, and their lifetimes, which would smooth peaks and dips, are left out.", "A reflectance is a flat surface's at normal incidence, and the colour is that of its mirror reflection in daylight. They and ε are means over polarisations. The film is free-standing and has that mean ε, and the sunlight is AM1.5G. The sphere is far smaller than the wavelength, and a value for a range is a mean over photon energy.", "r²SCAN puts the filled d bands of Au too high, so any transitions from them begin too low, in a true metal by some tenths of an eV.", "The lowest plasmon is taken as the first energy at which ε₁ rises through zero with an ε₂ under 2, or under 5 if that zero is sharp. The strongest peak of energy loss can lie far higher. Over 8 eV ε₁ often grazes zero, so the plasmon can be many eV wide, and another zero could have counted. Its energy hasn't been tested against measurement."], "structure": {"cell": {"a": 13.064, "b": 3.851, "c": 6.728, "beta": 111.4}, "sites": [["Hf", "4i", 0.4448, 0, 0.7001], ["Ru", "2a", 0, 0, 0], ["Au", "4i", 0.1035, 0, 0.6629], ["Au", "4i", 0.2231, 0, 0.3365], ["Au", "4i", 0.3356, 0, 0.9988]], "relaxed_in": "r²SCAN", "starting_structure": "a calculated one from the Alexandria database"}, "values": {"unscreened_plasma_energy_of_free_electrons_eV": 3.89, "least_unscreened_plasma_energy_over_polarisations_eV": 3.41, "polarisation_of_plasmon_and_onset": "in the direction in which the crystal conducts best", "lowest_plasmon_eV": 11.81, "interband_onset_eV": null, "reflectance_percent": {"450 nm": 54, "550 nm": 52, "633 nm": 52, "650 nm": 53}, "permittivity_at_633_nm": {"ε1": 5.9, "ε2": 21}, "interband_ε2": {"0.5 eV": 40, "0.75 eV": 29, "1 eV": 30, "1.25 eV": 26, "1.5 eV": 27, "2 eV": 21, "3 eV": 19, "5 eV": 8.6}, "colour_CIELAB": {"L*": 77, "a*": 1, "b*": -2, "C*": 2}, "sunlight_absorbed_by_an_opaque_piece_percent": 45, "daylight_through_a_10_nm_film_percent": 20, "width_of_hyperbolic_range_eV": 0.0, "absorption_of_a_small_sphere_in_water_um2_per_um3": {"400 to 700 nm": 12, "700 to 1350 nm": 4.7}, "mean_interband_ε2_from_800_to_2500_nm": 29}, "ground_state": {"method": "r²SCAN", "program": "dft", "energy_above_hull_meV_per_atom": 53, "magnetic_order": "none"}, "notes_on_the_results": {"notes": ["The free electrons' plasma energy is 3.89 eV (4.1 at 16° from c, 4.1 along b and 3.4 at 37° from a). The plasmon is given for light polarised in the direction in which the crystal conducts best. That polarisation's ε₁ first rises through zero at 0.73 eV, but with an ε₂ of 30 that is too damped to count as a plasmon. The lowest zero that is sharp, or has little loss, is the plasmon at 11.81 eV.", "For light polarised in the direction in which the crystal conducts best, the ε₂ of the transitions between bands is already over 1 at 0.3 eV, the lowest energy that is looked at, so no onset is given. A clear window, in which it stays under 1 just above the plasmon, is looked for only where the plasmon lies under 5 eV.", "At 633 nm, by axis, ε is −4.3 + 19i at 32° from c, 9.9 + 20i along b and 12 + 24i at 54° from a. Depending on the polarisation, the reflectance runs from 49 to 57%, a contrast of 8 points.", "The absorption of a small sphere of it in water has no strong, clear peak between 0.5 and 5 eV, but rises to 56 μm² per μm³ by 5 eV. The sphere's plasmon needs ε₁ near −3.5 and a small ε₂.", "From 2.54 eV to 3.81 eV, ε₁ is negative for one polarisation and positive for another, and that is the widest of several such stretches. But to count as hyperbolic it has to be larger in size than ε₂ in both, and no such range is 0.05 eV wide. Within that stretch it comes nearest at 3.28 eV, where ε is −4.1 + 15i at 35° from c and 2.2 + 13i at 14° from a."]}, "run_times": {"this_property": ["r²SCAN single point with independent-particle optics (9 atoms, 432 k-points, 154 bands, k·p interpolation between the k-points): 75 s on 16 vCPUs (Intel Xeon)."]}}